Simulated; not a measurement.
{"formula": "Ni5GeP2", "space_group": "Immm", "property": "optical response and colour of a metal", "method": {"name": "r²SCAN", "program": "dft", "known_error": "In our tests on 21 metals, its reflectance near 633 nm missed the measured one by 4 percentage points in the median, but by 19 to 28 in copper, TiN and AuAl₂, and in an earlier test by 38 in VN."}, "notes": ["The spectrum is that of independent particles, without local fields or spin–orbit coupling. The free electrons' damping isn't calculated, but taken as 0.1 eV. The transitions between bands are smeared by 0.1 eV, and their lifetimes, which would smooth peaks and dips, are left out.", "A reflectance is a flat surface's at normal incidence, and the colour is that of its mirror reflection in daylight. They and ε are means over polarisations. The film is free-standing and has that mean ε, and the sunlight is AM1.5G. The sphere is far smaller than the wavelength, and a value for a range is a mean over photon energy.", "The lowest plasmon is taken as the first energy at which ε₁ rises through zero with an ε₂ under 2, or under 5 if that zero is sharp. The strongest peak of energy loss can lie far higher. Over 8 eV ε₁ often grazes zero, so the plasmon can be many eV wide, and another zero could have counted. Its energy hasn't been tested against measurement."], "values": {"unscreened_plasma_energy_of_free_electrons_eV": 4.7, "least_unscreened_plasma_energy_over_polarisations_eV": 4.31, "polarisation_of_plasmon_and_onset": "along a", "lowest_plasmon_eV": 20.36, "interband_onset_eV": null, "reflectance_percent": {"450 nm": 47, "550 nm": 53, "633 nm": 55, "650 nm": 56}, "permittivity_at_633_nm": {"ε1": -3.4, "ε2": 15}, "interband_ε2": {"0.5 eV": 87, "0.75 eV": 55, "1 eV": 34, "1.25 eV": 27, "1.5 eV": 19, "2 eV": 15, "3 eV": 8.7, "5 eV": 9.6}, "plasmonic_quality_−ε1/ε2_at_633_nm": 0.23, "colour_CIELAB": {"L*": 78, "a*": -2, "b*": 7, "C*": 7}, "sunlight_absorbed_by_an_opaque_piece_percent": 38, "daylight_through_a_10_nm_film_percent": 30, "width_of_hyperbolic_range_eV": 0.0, "absorption_of_a_small_sphere_in_water_um2_per_um3": {"400 to 700 nm": 21, "700 to 1350 nm": 5.6}, "mean_interband_ε2_from_800_to_2500_nm": 41}, "structure": {"cell": {"a": 3.474, "b": 5.047, "c": 10.778}, "sites": [["Ni", "2a", 0, 0, 0], ["Ni", "8l", 0, 0.2515, 0.3701], ["Ge", "2d", 0.5, 0, 0.5], ["P", "4i", 0, 0, 0.2052]], "relaxed_in": "r²SCAN", "starting_structure": "a calculated one from the Alexandria database"}, "ground_state": {"method": "r²SCAN", "program": "dft", "energy_above_hull_meV_per_atom": 68, "magnetic_order": "none"}, "notes_on_the_results": {"notes": ["The free electrons' plasma energy is 4.70 eV (5.4 along a, 4.3 along b and 4.3 along c). The plasmon is given for light polarised along a, where the crystal conducts best. That polarisation's ε₁ first rises through zero at 3.44 eV, but with an ε₂ of 8.2 that is too damped to count as a plasmon. The lowest zero that is sharp, or has little loss, is the plasmon at 20.36 eV.", "Up to 8 eV, the mean ε₂ of the transitions between bands has a local peak of 10 at 4.8 eV. For light polarised along a, the ε₂ of the transitions between bands is already over 1 at 0.3 eV, the lowest energy that is looked at, so no onset is given. A clear window, in which it stays under 1 just above the plasmon, is looked for only where the plasmon lies under 5 eV.", "At 633 nm, by axis, ε is −3.3 + 17i along a, 2.0 + 15i along b and −9.0 + 13i along c. Depending on the polarisation, it reflects 55% along a, 47% along b and 64% along c, a contrast of 18 points by the unrounded values.", "The absorption of a small sphere of it in water has no strong, clear peak between 0.5 and 5 eV, but rises to 45 μm² per μm³ by 5 eV. The sphere's plasmon needs ε₁ near −3.5 and a small ε₂.", "From 1.76 eV to 3.44 eV, ε₁ is negative for one polarisation and positive for another, and that is the widest of several such stretches. But to count as hyperbolic it has to be larger in size than ε₂ in both, and no such range is 0.05 eV wide. Within that stretch it comes nearest at 3.05 eV, where ε is −2.0 + 10i along a, 1.9 + 9.0i along b and −0.20 + 6.8i along c."]}, "run_times": {"this_property": ["r²SCAN single point with independent-particle optics (8 atoms, 648 k-points, 324-point k-mesh for the optics, 116 bands, k·p interpolation between the k-points): 58 s on 4 vCPUs (AMD EPYC)."]}}